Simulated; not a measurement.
{"formula": "Nd2Mo4O15", "space_group": "P-1", "property": "effective masses", "method": {"name": "r²SCAN without spin–orbit coupling or phonons, as the bare bands' conductivity masses, averaged over each edge's carriers at 300 K", "program": "Our DFT code and BoltzTraP2 26.3.1"}, "notes": ["A carrier's mass is the harmonic mean over directions.", "The distance to the next band is the least at one k-point, among the states within 0.1 eV of the edge.", "A density-of-states mass gives the effective density of states at 300 K, and can lie under the conductivity mass where a band isn't parabolic.", "Real 4f levels, which are left out, can lie within the gap, and then take the place of a band edge.", "Values are capped at 50 mₑ. A heavier mass is only rough, and the interpolation's noise can make it far too light.", "Coordinates of k are in the reciprocal axes of the conventional cell.", "The remaining notes are on the crystal's structure and ground state.", "A real form can lie above another if it is made at high pressure or temperature. DFT can also misrank two forms, as r²SCAN puts rutile above anatase, and hcp Co above bcc.", "Nd is calculated as trivalent, with its 4f electrons held in the core, so their moment and levels are left out. Its PAW file is pslibrary's, regenerated with an added f projector that was set by agreement with VASP.", "The gap in r²SCAN is usually too narrow, but the 4f levels that are left out, above all Pr's and Tb's, can really lie inside a wide gap, and make the real one narrower still."], "caution": "Some of these results are doubtful; see the notes after them.", "values": {"electron_mass_mₑ": 42, "electron_masses_by_direction_mₑ": {"at 4° from a": 21, "at 6° from the normal to the ac plane": "over 50", "at 6° from the normal to the ab plane": "over 50"}, "electron_density_of_states_mass_mₑ": 12, "effective_density_of_conduction_states_at_300_K_per_cm3": 9.8e+20, "conduction_bottom_at": "zone-boundary point k = (0.5, 0.5, 0.5)", "distance_to_the_next_conduction_band_eV": 0.17, "hole_mass_mₑ": 12, "hole_masses_by_direction_mₑ": {"at 3° from [1−10]": 5.4, "at 5° from [110]": 22, "normal to the ab plane": "over 50"}, "hole_density_of_states_mass_mₑ": 11, "effective_density_of_valence_states_at_300_K_per_cm3": 9.7e+20, "valence_top_at": "near k = (0.53, 0.16, 0.41)", "distance_to_the_next_valence_band_eV": 0.0}, "structure": {"cell": {"a": 7.333, "b": 7.541, "c": 11.859, "alpha": 88.64, "beta": 83.11, "gamma": 84.77}, "sites": [["Nd", "2i", 0.1784, 0.0934, 0.223], ["Nd", "2i", 0.2616, 0.5944, 0.778], ["Mo", "2i", 0.0644, 0.7538, 0.4758], ["Mo", "2i", 0.2224, 0.5774, 0.1277], ["Mo", "2i", 0.2705, 0.0793, 0.8719], ["Mo", "2i", 0.4094, 0.3295, 0.4645], ["O", "2i", 0.0722, 0.4085, 0.1803], ["O", "2i", 0.0848, 0.7398, 0.6229], ["O", "2i", 0.1244, 0.9531, 0.4067], ["O", "2i", 0.1487, 0.9103, 0.8148], ["O", "2i", 0.1556, 0.7863, 0.1893], ["O", "2i", 0.1715, 0.2796, 0.5483], ["O", "2i", 0.2012, 0.1032, 0.0173], ["O", "2i", 0.2004, 0.5745, 0.4127], ["O", "2i", 0.2163, 0.6042, 0.9814], ["O", "2i", 0.232, 0.2881, 0.8051], ["O", "2i", 0.3787, 0.2409, 0.3323], ["O", "2i", 0.417, 0.5129, 0.5963], ["O", "2i", 0.4465, 0.5009, 0.1533], ["O", "2i", 0.453, 0.8295, 0.4776], ["O", "2i", 0.4949, -0.0052, 0.1508]], "relaxed_in": "r²SCAN", "starting_structure": "a measured one from the Crystallography Open Database"}, "ground_state": {"method": "r²SCAN", "program": "our DFT code", "energy_above_hull_meV_per_atom": 11, "magnetic_order_without_4f_moments": "none"}, "notes_on_the_results": {"notes": ["Electrons, whose edge lies at the zone-boundary point k = (0.5, 0.5, 0.5): 21.2 mₑ at 4° from a, 52 at 6° from the normal to the ac plane and 220 at 6° from the normal to the ab plane, with a harmonic mean of 42.3. Their density-of-states mass, with all bands and valleys, is 11.5 mₑ. At the edge's own wavevector, the next band lies 0.22 eV higher. Among the states within 0.1 eV of the edge, that vertical distance falls to about 0.17 eV.", "Holes, whose edge lies at a point near k = (0.53, 0.16, 0.41): 5.36 mₑ at 3° from [1−10], 21.9 at 5° from [110] and 51 normal to the ab plane, with a harmonic mean of 11.9. Their density-of-states mass, with all bands and valleys, is 11.5 mₑ. At the edge's own wavevector, the next band lies 0.07 eV lower. Among the states within 0.1 eV of the edge, that vertical distance falls to zero.", "The remaining notes are on the crystal's structure and ground state.", "The crystal lies 11 meV per atom above another structure of this formula, a measured one (COD 1535931) in space group P-1 too but with its atoms arranged differently."], "on_the_method": {"known_error": "We have no test on bands as narrow as its electrons' and holes', whose masses depend strongly on the functional, and whose real carriers often hop as small polarons."}}, "run_times": {"this_property": ["Our DFT code, r²SCAN single point with band energies, 6 runs (42 atoms, 18 k-points): from 15 s (bands at 1 k-point) to 4.5 min (bands at 320 k-points) on 16 vCPUs (Intel Xeon), summing to 12 min.", "BoltzTraP2, band interpolation and Boltzmann transport (42 atoms, 17 bands, 450 irreducible k-points): 10 s on 4 vCPUs (AMD EPYC).", "Together these used 3.1 vCPU-hours."]}}